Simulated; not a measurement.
{"material": "In₀.₂₅Al₀.₇₅As/Ge on In₀.₂₅Al₀.₇₅As(110)", "family": "junctions between semiconductors of different families", "design": {"substrate": "In0.25Al0.75As", "face": "110", "first": "In0.25Al0.75As", "second": "Ge"}, "junction": "In₀.₂₅Al₀.₇₅As/Ge on In₀.₂₅Al₀.₇₅As(110)", "substrate": "In0.25Al0.75As", "face": "110", "method": "VASP. Each layer is strained to the substrate's lattice and relaxed in r²SCAN+rVV10. Its band edges are HSE06's, plus the shift that spin–orbit coupling gives the valence edge in r²SCAN. A superlattice of the two, relaxed in r²SCAN, lines them up. An alloy's conduction edge is the centre of its lowest unfolded valley. Its valence edge comes from the centre of its cell's three top levels, split again by the standard three-band formula, with its parents' calculated splitting under this strain and the cell's own strength of spin–orbit coupling.", "check_against_measurements": {"summary": "Against 14 measured junctions between families, the barrier for holes missed by 0.38 eV on average and by up to 0.75. Ten have germanium or its tin alloy as one side, six of them from one laboratory, and all ten steps came out too large in size. Only two join a III–V to a II–VI, and both came out about 0.2 eV too small. The other two, with silicon and copper chloride, came out 0.6 eV too small, and silicon-rich layers were left out of these rules after that was seen. Ten were measured on (001), where the offset depends on the interface's make-up, and all were calculated on (110). Barriers for electrons missed by 0.34 on average, their changes were no better than predicting none, and the gaps weren't scored.", "properties": {"barrier for holes": {"bar": "missed, with values 0.38 eV off on average against a bar of 0.34, though its error in a change is 0.17 where predicting no change has 0.49", "least_change_taken_as_resolved": "0.65 eV"}}, "failed": {"barrier for electrons": "an error in a change of 0.34 eV, against a bar of 0.17 and 0.33 for predicting no change"}}, "limits": "The atoms are at rest and the interfaces abrupt. Each layer is taken as coherent and uniform, whether or not it could be grown so. This method's gaps are mostly too small, by up to about 0.3 eV in cubic III–V compounds, 0.5 in cubic II–VI ones and 0.9 in ZnO, so it can close a narrow gap that is really open. Real interfaces between families mix and dope each other, which is left out. Against the centre of the top levels in cells of 256 atoms, in r²SCAN without spin–orbit coupling, an alloy's valence edge was mostly within 0.04 eV, but up to 0.12 too low in alloys of very unlike anions, whose highest, partly localised level lay up to 0.18 above it. The small cell also mixes the valleys, so the conduction edge can lie 0.3 eV above the cell's lowest level, and is then uncertain by about 0.1.", "definition": "A barrier is the step in energy that a carrier meets in passing from the first layer into the second, as the mean of the superlattice's two interfaces. For electrons it is the second layer's conduction edge less the first's, and for holes the first layer's valence edge less the second's.", "barriers_eV": {"HSE06": {"electrons": -0.527, "holes": -1.173}, "HSE06 with spin–orbit coupling": {"electrons": -0.527, "holes": -1.12}}, "alignment_as_calculated": "of type I, with both carriers in the second layer, though its smaller barrier is near enough to zero for the method's error to change the type", "first_layer": {"material": "In0.25Al0.75As", "cell": "one special quasirandom structure of 32 atoms", "unstrained_a_by_Vegards_law_A": 5.771, "mean_strain_in_plane_percent": 0.0, "strain_along_growth_axis_percent": -0.12, "mean_tensile_stress_in_plane_GPa": 0.2, "mean_bond_lengths_A": {"Al–As": 2.464, "In–As": 2.608}, "band_gap_eV": {"HSE06": 2.037, "HSE06 with spin–orbit coupling": 1.938}, "HSE06_valleys_above_conduction_edge_eV": {"X": [0.05, 0.03, 0.0], "Δ": [0.16, 0.16, 0.11], "Γ": [0.12], "L": [0.43, 0.44, 0.43, 0.44]}, "splitting_of_top_two_valence_bands_from_its_parents_under_this_strain_eV": 0.0, "small_cells_own_highest_level_above_the_valence_edge_eV": 0.034, "structure_before_relaxing": {"cell_A": [[8.161, 0.0, 0.0], [0.0, 11.542, 0.0], [0.0, 0.0, 8.161]], "symbols": ["In", "As", "In", "As", "Al", "As", "Al", "As", "Al", "As", "In", "As", "Al", "As", "Al", "As", "Al", "As", "In", "As", "Al", "As", "Al", "As", "Al", "As", "Al", "As", "Al", "As", "Al", "As"], "positions_A": [[0.0, 0.0, 1.02], [0.0, 1.443, 3.061], [2.04, 2.886, 3.061], [2.04, 4.328, 1.02], [0.0, 0.0, 5.101], [0.0, 1.443, 7.141], [2.04, 2.886, 7.141], [2.04, 4.328, 5.101], [0.0, 5.771, 1.02], [0.0, 7.214, 3.061], [2.04, 8.656, 3.061], [2.04, 10.099, 1.02], [0.0, 5.771, 5.101], [0.0, 7.214, 7.141], [2.04, 8.656, 7.141], [2.04, 10.099, 5.101], [4.081, 0.0, 1.02], [4.081, 1.443, 3.061], [6.121, 2.886, 3.061], [6.121, 4.328, 1.02], [4.081, 0.0, 5.101], [4.081, 1.443, 7.141], [6.121, 2.886, 7.141], [6.121, 4.328, 5.101], [4.081, 5.771, 1.02], [4.081, 7.214, 3.061], [6.121, 8.656, 3.061], [6.121, 10.099, 1.02], [4.081, 5.771, 5.101], [4.081, 7.214, 7.141], [6.121, 8.656, 7.141], [6.121, 10.099, 5.101]]}, "structure_after_relaxing": {"cell_A": [[8.161, 0.0, 0.0], [0.0, 11.542, 0.0], [0.0, 0.0, 8.151]], "symbols": ["In", "As", "In", "As", "Al", "As", "Al", "As", "Al", "As", "In", "As", "Al", "As", "Al", "As", "Al", "As", "In", "As", "Al", "As", "Al", "As", "Al", "As", "Al", "As", "Al", "As", "Al", "As"], "positions_A": [[-0.021, -0.027, 0.964], [0.0, 1.354, 3.154], [2.063, 2.913, 3.069], [2.041, 4.416, 0.922], [-0.018, -0.024, 5.148], [-0.007, 1.554, 7.032], [2.058, 2.916, 7.117], [2.049, 4.439, 5.191], [-0.013, 5.796, 0.975], [-0.096, 7.129, 3.057], [2.053, 8.631, 3.08], [2.138, 10.075, 0.913], [-0.014, 5.8, 5.139], [0.0, 7.26, 7.133], [2.054, 8.635, 7.116], [2.039, 10.162, 5.208], [4.1, -0.027, 0.97], [4.081, 1.266, 3.053], [6.099, 2.912, 3.07], [6.121, 4.394, 0.911], [4.097, -0.025, 5.141], [4.093, 1.466, 7.131], [6.107, 2.909, 7.118], [6.111, 4.417, 5.204], [4.094, 5.793, 0.971], [4.177, 7.105, 3.063], [6.106, 8.624, 3.076], [6.022, 9.986, 1.012], [4.093, 5.795, 5.135], [4.08, 7.236, 7.118], [6.107, 8.634, 7.119], [6.12, 10.074, 5.11]]}}, "second_layer": {"material": "Ge", "cell": "four atoms", "unstrained_a_by_Vegards_law_A": 5.65, "mean_strain_in_plane_percent": 2.14, "strain_along_growth_axis_percent": -0.76, "mean_tensile_stress_in_plane_GPa": 3.4, "mean_bond_lengths_A": {"Ge–Ge": 2.476}, "band_gap_eV": {"HSE06": 0.337, "HSE06 with spin–orbit coupling": 0.291}, "HSE06_valleys_above_conduction_edge_eV": {"Γ": [0.0], "L": [0.03, 0.03, 0.33, 0.33], "Δ": [0.55, 0.55, 0.62], "X": [0.75, 0.75, 0.64]}, "r2SCAN_splitting_of_top_two_valence_bands_eV": 0.193, "structure_before_relaxing": {"cell_A": [[4.081, 0.0, 0.0], [0.0, 5.771, 0.0], [0.0, 0.0, 3.945]], "symbols": ["Ge", "Ge", "Ge", "Ge"], "positions_A": [[0.0, 0.0, 0.986], [0.0, 1.443, 2.959], [2.04, 2.886, 2.959], [2.04, 4.328, 0.986]]}, "structure_after_relaxing": {"cell_A": [[4.081, 0.0, 0.0], [0.0, 5.771, 0.0], [0.0, 0.0, 3.965]], "symbols": ["Ge", "Ge", "Ge", "Ge"], "positions_A": [[0.0, -0.009, 0.991], [0.0, 1.452, 2.974], [2.04, 2.876, 2.974], [2.04, 4.338, 0.991]]}}, "superlattice_before_relaxing": {"cell_A": [[8.161, 0.0, 0.0], [0.0, 11.542, 0.0], [0.0, 0.0, 32.162]], "symbols": ["In", "As", "In", "As", "Al", "As", "Al", "As", "Al", "As", "In", "As", "Al", "As", "Al", "As", "Al", "As", "In", "As", "Al", "As", "Al", "As", "Al", "As", "Al", "As", "Al", "As", "Al", "As", "In", "As", "In", "As", "Al", "As", "Al", "As", "Al", "As", "In", "As", "Al", "As", "Al", "As", "Al", "As", "In", "As", "Al", "As", "Al", "As", "Al", "As", "Al", "As", "Al", "As", "Al", "As", "Ge", "Ge", "Ge", "Ge", "Ge", "Ge", "Ge", "Ge", "Ge", "Ge", "Ge", "Ge", "Ge", "Ge", "Ge", "Ge", "Ge", "Ge", "Ge", "Ge", "Ge", "Ge", "Ge", "Ge", "Ge", "Ge", "Ge", "Ge", "Ge", "Ge", "Ge", "Ge", "Ge", "Ge", "Ge", "Ge", "Ge", "Ge", "Ge", "Ge", "Ge", "Ge", "Ge", "Ge", "Ge", "Ge", "Ge", "Ge", "Ge", "Ge", "Ge", "Ge", "Ge", "Ge", "Ge", "Ge", "Ge", "Ge", "Ge", "Ge", "Ge", "Ge", "Ge", "Ge"], "positions_A": [[8.14, 11.515, 0.964], [0.0, 1.354, 3.154], [2.063, 2.913, 3.069], [2.041, 4.416, 0.922], [8.144, 11.518, 5.148], [8.154, 1.554, 7.032], [2.058, 2.916, 7.117], [2.049, 4.439, 5.191], [8.148, 5.796, 0.975], [8.066, 7.129, 3.057], [2.053, 8.631, 3.08], [2.138, 10.075, 0.913], [8.147, 5.8, 5.139], [0.0, 7.26, 7.133], [2.054, 8.635, 7.116], [2.039, 10.162, 5.208], [4.1, 11.515, 0.97], [4.081, 1.266, 3.053], [6.099, 2.912, 3.07], [6.121, 4.394, 0.911], [4.097, 11.517, 5.141], [4.093, 1.466, 7.131], [6.107, 2.909, 7.118], [6.111, 4.417, 5.204], [4.094, 5.793, 0.971], [4.177, 7.105, 3.063], [6.106, 8.624, 3.076], [6.022, 9.986, 1.012], [4.093, 5.795, 5.135], [4.08, 7.236, 7.118], [6.107, 8.634, 7.119], [6.12, 10.074, 5.11], [8.14, 11.515, 9.115], [0.0, 1.354, 11.305], [2.063, 2.913, 11.221], [2.041, 4.416, 9.073], [8.144, 11.518, 13.299], [8.154, 1.554, 15.183], [2.058, 2.916, 15.269], [2.049, 4.439, 13.342], [8.148, 5.796, 9.126], [8.066, 7.129, 11.209], [2.053, 8.631, 11.232], [2.138, 10.075, 9.065], [8.147, 5.8, 13.29], [0.0, 7.26, 15.284], [2.054, 8.635, 15.267], [2.039, 10.162, 13.36], [4.1, 11.515, 9.122], [4.081, 1.266, 11.205], [6.099, 2.912, 11.222], [6.121, 4.394, 9.062], [4.097, 11.517, 13.292], [4.093, 1.466, 15.282], [6.107, 2.909, 15.27], [6.111, 4.417, 13.356], [4.094, 5.793, 9.122], [4.177, 7.105, 11.215], [6.106, 8.624, 11.228], [6.022, 9.986, 9.164], [4.093, 5.795, 13.287], [4.08, 7.236, 15.269], [6.107, 8.634, 15.27], [6.12, 10.074, 13.261], [8.161, 11.533, 17.294], [8.161, 1.452, 19.276], [2.04, 2.876, 19.276], [2.04, 4.338, 17.294], [8.161, 11.533, 21.259], [8.161, 1.452, 23.241], [2.04, 2.876, 23.241], [2.04, 4.338, 21.259], [8.161, 11.533, 25.224], [8.161, 1.452, 27.206], [2.04, 2.876, 27.206], [2.04, 4.338, 25.224], [8.161, 11.533, 29.188], [8.161, 1.452, 31.171], [2.04, 2.876, 31.171], [2.04, 4.338, 29.188], [8.161, 5.762, 17.294], [8.161, 7.223, 19.276], [2.04, 8.647, 19.276], [2.04, 10.109, 17.294], [8.161, 5.762, 21.259], [8.161, 7.223, 23.241], [2.04, 8.647, 23.241], [2.04, 10.109, 21.259], [8.161, 5.762, 25.224], [8.161, 7.223, 27.206], [2.04, 8.647, 27.206], [2.04, 10.109, 25.224], [8.161, 5.762, 29.188], [8.161, 7.223, 31.171], [2.04, 8.647, 31.171], [2.04, 10.109, 29.188], [4.081, 11.533, 17.294], [4.081, 1.452, 19.276], [6.121, 2.876, 19.276], [6.121, 4.338, 17.294], [4.081, 11.533, 21.259], [4.081, 1.452, 23.241], [6.121, 2.876, 23.241], [6.121, 4.338, 21.259], [4.081, 11.533, 25.224], [4.081, 1.452, 27.206], [6.121, 2.876, 27.206], [6.121, 4.338, 25.224], [4.081, 11.533, 29.188], [4.081, 1.452, 31.171], [6.121, 2.876, 31.171], [6.121, 4.338, 29.188], [4.081, 5.762, 17.294], [4.081, 7.223, 19.276], [6.121, 8.647, 19.276], [6.121, 10.109, 17.294], [4.081, 5.762, 21.259], [4.081, 7.223, 23.241], [6.121, 8.647, 23.241], [6.121, 10.109, 21.259], [4.081, 5.762, 25.224], [4.081, 7.223, 27.206], [6.121, 8.647, 27.206], [6.121, 10.109, 25.224], [4.081, 5.762, 29.188], [4.081, 7.223, 31.171], [6.121, 8.647, 31.171], [6.121, 10.109, 29.188]]}, "superlattice_after_relaxing": {"cell_A": [[8.161, 0.0, 0.0], [0.0, 11.542, 0.0], [0.0, 0.0, 32.162]], "symbols": ["In", "As", "In", "As", "Al", "As", "Al", "As", "Al", "As", "In", "As", "Al", "As", "Al", "As", "Al", "As", "In", "As", "Al", "As", "Al", "As", "Al", "As", "Al", "As", "Al", "As", "Al", "As", "In", "As", "In", "As", "Al", "As", "Al", "As", "Al", "As", "In", "As", "Al", "As", "Al", "As", "Al", "As", "In", "As", "Al", "As", "Al", "As", "Al", "As", "Al", "As", "Al", "As", "Al", "As", "Ge", "Ge", "Ge", "Ge", "Ge", "Ge", "Ge", "Ge", "Ge", "Ge", "Ge", "Ge", "Ge", "Ge", "Ge", "Ge", "Ge", "Ge", "Ge", "Ge", "Ge", "Ge", "Ge", "Ge", "Ge", "Ge", "Ge", "Ge", "Ge", "Ge", "Ge", "Ge", "Ge", "Ge", "Ge", "Ge", "Ge", "Ge", "Ge", "Ge", "Ge", "Ge", "Ge", "Ge", "Ge", "Ge", "Ge", "Ge", "Ge", "Ge", "Ge", "Ge", "Ge", "Ge", "Ge", "Ge", "Ge", "Ge", "Ge", "Ge", "Ge", "Ge", "Ge", "Ge"], "positions_A": [[8.129, 11.495, 0.954], [0.0, 1.249, 3.201], [2.059, 2.808, 3.09], [2.041, 4.363, 0.964], [8.144, 11.421, 5.192], [8.154, 1.456, 7.076], [2.057, 2.819, 7.135], [2.049, 4.341, 5.211], [8.148, 5.755, 1.01], [8.065, 7.034, 3.116], [2.051, 8.537, 3.086], [2.124, 10.02, 0.929], [8.147, 5.7, 5.182], [-0.001, 7.167, 7.162], [2.053, 8.541, 7.133], [2.039, 10.064, 5.223], [4.106, 11.455, 1.004], [4.08, 1.166, 3.107], [6.102, 2.808, 3.083], [6.122, 4.337, 0.937], [4.095, 11.419, 5.184], [4.092, 1.374, 7.16], [6.107, 2.811, 7.135], [6.111, 4.317, 5.22], [4.095, 5.753, 1.0], [4.176, 7.011, 3.119], [6.107, 8.52, 3.111], [6.034, 9.922, 1.066], [4.093, 5.696, 5.18], [4.08, 7.145, 7.152], [6.107, 8.54, 7.134], [6.12, 9.982, 5.133], [8.14, 11.427, 9.167], [0.0, 1.276, 11.359], [2.065, 2.831, 11.229], [2.04, 4.324, 9.081], [8.142, 11.406, 13.331], [8.155, 1.401, 15.268], [2.039, 2.834, 15.286], [2.044, 4.35, 13.354], [8.147, 5.7, 9.143], [8.064, 7.034, 11.218], [2.055, 8.528, 11.235], [2.137, 9.984, 9.079], [8.144, 5.705, 13.293], [-0.001, 7.199, 15.265], [2.038, 8.616, 15.324], [2.04, 10.062, 13.355], [4.098, 11.422, 9.14], [4.08, 1.182, 11.214], [6.096, 2.83, 11.236], [6.121, 4.301, 9.073], [4.098, 11.409, 13.279], [4.086, 1.404, 15.232], [6.121, 2.829, 15.319], [6.116, 4.318, 13.382], [4.094, 5.695, 9.147], [4.178, 7.0, 11.24], [6.103, 8.521, 11.213], [6.021, 9.897, 9.169], [4.096, 5.703, 13.322], [4.081, 7.208, 15.279], [6.122, 8.621, 15.279], [6.119, 9.974, 13.221], [8.162, 11.572, 17.327], [8.161, 1.564, 19.254], [2.041, 2.986, 19.267], [2.041, 4.364, 17.236], [8.161, 11.626, 21.225], [8.161, 1.549, 23.205], [2.041, 2.973, 23.229], [2.041, 4.434, 21.25], [8.162, 11.627, 25.181], [8.162, 1.541, 27.159], [2.04, 2.965, 27.19], [2.042, 4.434, 25.212], [8.164, 11.646, 29.15], [8.154, 1.586, 31.105], [2.068, 2.939, 31.103], [2.05, 4.447, 29.158], [8.163, 5.788, 17.308], [8.163, 7.329, 19.241], [2.041, 8.755, 19.268], [2.039, 10.155, 17.254], [8.161, 5.858, 21.227], [8.162, 7.318, 23.216], [2.042, 8.741, 23.229], [2.04, 10.201, 21.252], [8.162, 5.86, 25.204], [8.164, 7.32, 27.192], [2.038, 8.753, 27.19], [2.04, 10.206, 25.205], [8.165, 5.866, 29.18], [8.164, 7.266, 31.207], [2.056, 8.651, 31.068], [2.044, 10.221, 29.171], [4.08, 11.572, 17.306], [4.081, 1.563, 19.244], [6.121, 2.987, 19.272], [6.12, 4.373, 17.25], [4.082, 11.626, 21.224], [4.082, 1.546, 23.214], [6.121, 2.974, 23.229], [6.121, 4.434, 21.253], [4.082, 11.627, 25.201], [4.083, 1.544, 27.187], [6.124, 2.967, 27.185], [6.121, 4.434, 25.209], [4.08, 11.649, 29.189], [4.094, 1.49, 31.23], [6.098, 2.946, 31.068], [6.114, 4.461, 29.141], [4.079, 5.79, 17.314], [4.08, 7.328, 19.244], [6.12, 8.754, 19.248], [6.123, 10.157, 17.225], [4.082, 5.858, 21.226], [4.081, 7.318, 23.211], [6.121, 8.742, 23.229], [6.122, 10.199, 21.242], [4.082, 5.862, 25.198], [4.08, 7.333, 27.175], [6.125, 8.751, 27.212], [6.123, 10.203, 25.215], [4.079, 5.869, 29.144], [4.08, 7.238, 31.176], [6.107, 8.65, 31.114], [6.12, 10.224, 29.204]]}, "run_times": ["r²SCAN+rVV10 relaxation of a strained layer in VASP, 2 runs (4 to 32 atoms): 216 to 1,377 s each on 16 vCPUs (AMD EPYC).", "r²SCAN and HSE06 levels of a strained layer in VASP, 2 runs (4 to 32 atoms): 397 to 592 s each on 16 vCPUs (AMD EPYC).", "r²SCAN levels of a strained layer, without and with spin–orbit coupling, in VASP, 2 runs (4 to 32 atoms): 82 to 323 s each on 16 vCPUs (AMD EPYC).", "r²SCAN relaxation of the superlattice in VASP (128 atoms): 1,236 s on 60 vCPUs (Intel Xeon)."]}